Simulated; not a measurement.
{"formula": "LuAlO3", "space_group": "Imma", "property": "lattice thermal conductivity", "of": {"temperature_K": 300}, "method": {"name": "harmonic phonons by finite displacements in r²SCAN", "program": "Our DFT code for the forces and phonopy 4.13 for the interpolation, with our own scripts for the force constants and sums", "known_error": "In our tests of r²SCAN, 11 of 136 crystals with a measured structure had an imaginary mode, and in 7 crystals whose lowest mode was at 20i to 73i cm⁻¹, VASP's lay within 9 cm⁻¹ of it."}, "notes": ["Wavevectors q are in the reciprocal axes of the conventional cell. After ≡ comes the shortest equivalent one.", "The remaining notes are on the crystal's structure and ground state.", "The gap in r²SCAN is typically 20 to 30% too narrow, by our tests."], "caution": "Some of these results are doubtful; see the notes after them.", "values": {"conductivity_W_per_m_K": null}, "structure": {"cell": {"a": 5.167, "b": 7.413, "c": 5.179}, "sites": [["Lu", "4e", 0, 0.25, 0.48], ["Al", "4a", 0, 0, 0], ["O", "4e", 0, 0.25, 0.8997], ["O", "8g", 0.25, 0.0557, 0.25]], "relaxed_in": "r²SCAN", "starting_structure": "a guess, made by putting other elements into another crystal's structure, and relaxing or resizing it with learned potentials"}, "ground_state": {"method": "r²SCAN", "program": "our DFT code", "energy_above_hull_meV_per_atom": 57, "magnetic_order": "none"}, "notes_on_the_results": {"notes": ["No conductivity was calculated, since the Boltzmann equation needs every phonon to be real.", "There are imaginary modes at 2 of the 5 wavevectors that were calculated. The lowest calculated mode is 131i cm⁻¹ at the zone-boundary point q = (0, 0, 1) ≡ (0, 1, 0). It has 52% of its kinetic energy on Lu and 48% on O. O moves furthest. So the crystal would distort at 0 K, unless zero-point motion prevents it. Heat can make such a structure stable, which harmonic phonons can't show.", "The remaining notes are on the crystal's structure and ground state.", "Another structure of this formula, one from the Materials Project in space group Pnma, lies 50 meV per atom below the crystal."]}, "run_times": {"this_property": ["Our DFT code, r²SCAN single point, 46 runs: from 13 s (10 atoms, 128 k-points) to 55 s (20 atoms, 64 k-points) on 4 vCPUs (AMD EPYC), summing to 30 min.", "Our DFT code, r²SCAN DFPT permittivity and Born charges with their ground state (10 atoms, 5×5×5 k-mesh, further k-points of its own for the field's response): 6 s on 16 vCPUs (AMD EPYC).", "phonopy, phonon spectrum and thermal properties from given force constants (10 atoms): 6 s on 4 vCPUs (AMD EPYC).", "phonopy, phonon density of states from given force constants (10 atoms): 3 s on 4 vCPUs (AMD EPYC).", "Together these used 2.0 vCPU-hours."]}}